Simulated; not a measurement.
{"formula": "Hf2RhGa2", "space_group": "C2/m", "property": "Bader charges", "method": {"name": "r²SCAN, with Bader's analysis of the density", "program": "our DFT code", "known_error": "In our tests on over 100 crystals, our DFT code's and VASP's mean charges of an element differed by 0.01 e in the median, and by about 0.3 e at most, in perchlorates, where our DFT code's match a calculation with all the electrons."}, "notes": ["Sites are numbered by element in the order of the structure's list, and are given only where an element's atoms differ by 0.05 e or more.", "A Bader charge is not an oxidation state: in a salt it's usually smaller, and in an alloy it also counts how the atoms share the space.", "Our own script averages the atoms' charges, and gives any maximum of the density on a bond between two like atoms of a non-metal or metalloid to those atoms.", "Electrons between the atoms, as in an electride, count as an atom's unless the density has a maximum there.", "The values leave out spin–orbit coupling."], "structure": {"cell": {"a": 10.095, "b": 3.985, "c": 9.707, "beta": 115.61}, "sites": [["Hf", "4i", 0.0051, 0, 0.1775], ["Hf", "4i", 0.1832, 0, 0.6205], ["Rh", "4i", 0.2863, 0, 0.1686], ["Ga", "4i", 0.3625, 0, 0.9482], ["Ga", "4i", 0.4603, 0, 0.608]], "relaxed_in": "r²SCAN", "starting_structure": "a calculated one from the Alexandria database"}, "values": {"mean_charges_e": {"Hf": 1.55, "Rh": -1.54, "Ga": -0.78}, "charges_of_unlike_sites_e": {"Ga1": -0.36, "Ga2": -1.19}, "mean_basin_volumes_Å3": {"Hf": 15.1, "Rh": 21.1, "Ga": 18.3}}, "ground_state": {"method": "r²SCAN", "program": "our DFT code", "energy_above_hull_meV_per_atom": 66, "magnetic_order": "none"}, "run_times": {"this_property": ["Our DFT code, r²SCAN single point with Bader charges (10 atoms, 540 k-points): 40 s on 16 vCPUs (Intel Xeon)."]}}